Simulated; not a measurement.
{"formula": "RbLiPaSe3", "space_group": "Cmcm", "property": "magnetic ordering temperature, exchange couplings and magnons", "method": {"name": "r²SCAN+rVV10 fit to collinear orders' energies, with a classical Monte Carlo", "program": "The DFT code and UppASD 6.0.2", "known_error": "Our tests had too few crystals with such spins to give its error."}, "notes": ["The couplings are from the energies of collinear orders, with the relaxed crystal held. 12 runs were made, in cells of up to 24 atoms. The k-meshes have 32 to 81 points.", "The Curie–Weiss temperature is much rougher than an ordering temperature, and can have the wrong sign where couplings compete.", "With the same couplings, quantum spins S would have mean-field and Curie–Weiss temperatures (S + 1)/S times as large as these classical ones.", "The remaining notes are on the crystal's structure and ground state.", "Few compounds of Pa have been made, so a missing competing phase is likelier than usual.", "A partly filled 5f shell has several states in r²SCAN, and a calculation can end in one that is up to 0.1 eV per atom above the lowest, with another gap and another ranking of the magnetic orders.", "r²SCAN puts the filled 5f levels of protactinium too high and the empty ones too low, so the real gap may be much wider than r²SCAN's.", "With spin–orbit coupling a gap in r²SCAN+rVV10 is usually too narrow, so it needn't be nearer the real one than the gap without.", "r²SCAN+rVV10 can choose the wrong magnetic order, or give one to a crystal that really has none."], "caution": "Some of these results are doubtful; see the notes after them.", "structure": {"cell": {"a": 4.272, "b": 14.549, "c": 11.038}, "sites": [["Rb", "4c", 0, 0.259, 0.25], ["Li", "4c", 0, 0.5389, 0.25], ["Pa", "4a", 0, 0, 0], ["Se", "4c", 0, 0.9448, 0.25], ["Se", "8f", 0, 0.374, 0.5525]], "relaxed_in": "r²SCAN+rVV10", "starting_structure": "a calculated one from the Open Quantum Materials Database"}, "values": {"neel_temperature_K": null}, "ground_state": {"method": "r²SCAN+rVV10", "program": "dft", "energy_above_hull_meV_per_atom": 0, "magnetic_order": "antiferromagnetic"}, "notes_on_the_results": {"notes": ["Because of the f moments of Pa, none of the figures below is given as a value.", "They are fitted to E = −Σ J e·e over pairs of unit vectors, so a positive J favours parallel spins. There are 4 couplings, out to 7.6 Å, which take in those of longer bonds. Of the couplings, 1 is too small to tell from none, and taken as none. The model lacks a coupling between spins two steps apart along a row of neighbours, at 8.5 Å, which no order in a merely doubled cell can show. The fit misses the energies by 0.03 meV per spin, where those energies span 3.7 meV per spin. The spins are Pa 1.0 μB, by the orders' net moments. Spin–orbit coupling is left out, and the functional describes the f moments of Pa badly, so what follows may be far from the truth.", "The chief couplings in meV, each with the first atom's number of such neighbours and how their spins lie: Pa–Pa −0.92 (2 at 4.27 Å, opposed), −0.91 (2 at 5.52 Å, opposed), +0.04 (4 at 6.98 Å, parallel).", "All of one atom's couplings add up to: Pa +3.82 meV. In such a sum each counts as positive where it favours this order. In the model, parallel spins lie 3.7 meV per spin above this order, with the structure held.", "In the model this order is stable against every small turn, so no spiral, canting or other order lies lower. But the coupling that the model lacks, two steps along a row, can turn such an order into a spiral, and usually lowers the ordering temperature. So a spiral isn't ruled out for the crystal.", "In a classical Monte Carlo (UppASD) it orders at 6.3 K, against 15 K in mean field. In one direction its order has next to no stiffness, since its layers or chains are hardly coupled or since couplings cancel, and a lone layer or chain of such spins never quite orders. So the Monte Carlo's figure is only an estimate: the temperature at which the order spreads across the finite sample that was simulated, or across one of its layers. Whether and where the real crystal orders would depend on its anisotropy and on quantum fluctuations, which are left out. The Curie–Weiss temperature is −14 K for these classical spins.", "Magnons, by UppASD's linear spin-wave theory without anisotropy: their band is 7.9 meV wide, and long waves travel at 4.5 km/s in the fastest direction. The long waves' speed in the slowest direction couldn't be settled.", "The remaining notes are on the crystal's structure and ground state.", "The ground state's moments on protactinium are the spins alone, without the orbital moments that spin–orbit coupling brings. The real moments on protactinium, and their order, may be quite different, or they may vanish.", "The ground state's band edges weren't searched for again with spin–orbit coupling, so its gap with that may be too wide."]}, "run_times": {"this_property": ["r²SCAN+rVV10 single point, 12 runs (spin-polarised): from 10 s (24 atoms, 40 k-points) to 37 s (24 atoms, 36 k-points) on 16 vCPUs, summing to 5.0 min.", "UppASD, classical Heisenberg Monte Carlo temperature scan with the model's ground state and spin waves (4 spins and 16 couplings per cell, supercells of some thousands of spins): 27 s on 16 vCPUs (Intel Xeon).", "Together these used 87 vCPU-minutes."]}}